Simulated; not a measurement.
{"formula": "MgMn2Pd3", "space_group": "P2/m", "property": "plasma frequency and Fermi velocity", "method": {"name": "r²SCAN", "program": "The DFT code and BoltzTraP2 26.3.1", "known_error": "In our tests on 28 metals, its plasma frequencies missed the measured ones by 13% in the median and were mostly too high, most of all in the magnets Fe and FeSn, at 1.7 and 2.6 times the measured."}, "notes": ["BoltzTraP2 interpolated the bands from 2414 irreducible k-points. The sums over the Fermi surface are at 300 K, without spin–orbit coupling. The plasma frequency is Drude's, unscreened. All electrons are taken to have one mean free path λ, which isn't calculated. Correlations that make electrons heavier are left out.", "These are the figures of the magnetic order that is given, and can change much with that order.", "The remaining notes are on the crystal's structure and ground state.", "r²SCAN can give a metal moments that are too large, or that the real one lacks, and can choose the wrong order.", "r²SCAN's large moments on Mn made several metals' volumes over 5% too large in our tests."], "structure": {"cell": {"a": 4.578, "b": 2.919, "c": 6.846, "beta": 99.19}, "sites": [["Mg", "1a", 0, 0, 0], ["Mn", "2m", 0.3485, 0, 0.6637], ["Pd", "1e", 0.5, 0.5, 0], ["Pd", "2n", 0.1536, 0.5, 0.3357]], "relaxed_in": "r²SCAN", "starting_structure": "a calculated one from the Alexandria database"}, "values": {"plasma_frequency_eV": 2.88, "rms_fermi_velocity_1e5_m_per_s": 5.15, "resistivity_times_mean_free_path_1e-16_ohm_m2": 33.3, "lowest_plasma_frequency_eV": 2.68, "highest_plasma_frequency_eV": 3.18, "resistivity_times_mean_free_path_along_best_axis_1e-16_ohm_m2": 26.5, "resistivity_times_mean_free_path_along_worst_axis_1e-16_ohm_m2": 38.3}, "ground_state": {"method": "r²SCAN", "program": "dft", "energy_above_hull_meV_per_atom": 20, "magnetic_order": "antiferromagnetic"}, "notes_on_the_results": {"notes": ["The plasma frequency is 3.18 eV at 3° from [10−1], 2.76 at 26° from [101] and 2.68 along b, with a root mean square of 2.88. On their own k-mesh, these sums have 0.18 states per eV and atom at the Fermi level.", "The resistivity times λ is 26.5 × 10⁻¹⁶ Ω m² along [10−1], 38.1 along b and 38.3 at 23° from [101], with a harmonic mean of 33.3.", "The remaining notes are on the crystal's structure and ground state.", "The crystal's relaxation began in space group Cmmm with 6 atoms in the primitive cell, and didn't keep that symmetry."]}, "run_times": {"this_property": ["r²SCAN single point with band energies, 13 runs (12 atoms, 486 k-points, spin-polarised): from 35 s (bands at 402 k-points) to 75 s (bands at 320 k-points) on 16 vCPUs (AMD EPYC), summing to 9.8 min.", "BoltzTraP2, band interpolation and Boltzmann transport, 4 runs (12 atoms, 10 bands): from 7 s (134 irreducible k-points) to 35 s (2,414 irreducible k-points) on 4 vCPUs (AMD EPYC), summing to 58 s.", "Together these used 2.7 vCPU-hours."]}}